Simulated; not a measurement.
{"defect": "O in place of N", "place": "in the electrode's outer plane at interface 1", "stack": "monoclinic HfO₂(001) between TaN(001) electrodes", "series": ["The electrode's outermost N site at interface 1, in a stack of monoclinic HfO₂(001) between TaN(001) electrodes, by what takes it", "O in place of N, in a stack of monoclinic HfO₂(001) between TaN(001) electrodes, by its depth"], "model": "The clean cell has 310 atoms and an area of 132 Å², with sides of 11.5 and 11.6 Å. It repeats the electrode and the oxide with no vacuum, so it's a shorted capacitor with two interfaces, whose outer planes of metal are 19.0 Å apart. The electrode is 5 atomic planes of stoichiometric rock-salt TaN(001). It's strained by +3.4% and +2.0% in the plane, to fit the oxide, which has r²SCAN's lattice. The oxide has its exact formula, with no further oxygen for the electrode. From interface 1 to 2, its planes of 10 cations have 12, 18, 20, 20, 20, 19 and 11 O atoms before, between and after them. The electrode has drawn O outwards, so that the oxide's outer layers are rebuilt and have O vacancies of their own. The learned potential PET-MAD annealed its faces from 2200 K, with springs that kept the electrode whole and the layers from mixing. r²SCAN took the lowest of 2 such stacks, tried 28 local disturbances on it (none of the last round lowered it by over 0.06 eV), and relaxed its atoms and period. It is one model, and a real interface has many structures. ", "method": "Plane-wave PAW DFT, with waves that fade out about a cutoff of 510 eV and end at 561, a shifted 2×2×1 k-mesh and 0.2 eV of Gaussian smearing, extrapolated to none. The meta-GGA r²SCAN relaxed all the atoms. The screened hybrid HSE06, the meta-GGA LAK and the GGA PBEsol are single points on its structures. Each functional's last run had a search for lower electronic states, and a free spin unless a note says otherwise. A hybrid gives the oxide the widest gap of these, and is the least suited to the metal. The learned potential PET-MAD relaxed 11 starts at this site. r²SCAN relaxed 2 of the resulting forms. Before r²SCAN's lowest form was chosen, another learned potential relaxed 64 distortions of the best so far, which gave no new form to try. The lattice is the clean stack's. Every formation energy includes r²SCAN's step to a 4×4×1 mesh, which is +0.01 eV. The oxide's band edges are its bulk's in the same functional, lined up by the potential at its inner atoms. The cell is neutral, so any charge on the defect comes from the electrodes, whose Fermi level sets it. Every value is for this cell's 7.5 × 10¹³ defects per cm², with no correction to a lone defect. Inside the oxide that density favours smaller charges, lowers a positive defect's levels and raises a negative one's. No value has vibrations or temperature.", "known_errors": "Against 10 measured barriers for electrons, in stacks with stoichiometric interfaces, HSE06 was 1.34 eV off on average (42% of their size), mostly too low. That failed our check, as it did no better between like cases than predicting no change. Against 8 measured barriers for electrons, in stacks with oxidised interfaces, HSE06 was 0.80 eV off on average (25% of their size), mostly too low. That failed our check, as it did no better between like cases than predicting no change. A defect's shift of the barrier had the measured sign in 9 of 9 cases in HSE06, as a median over sites, though 7 of those medians were under 0.1 eV. No formation energy or size of a shift was checked. Where this model's barriers differ from a real gate's, a defect inside the oxide can take another charge there, and its energy differs by about its charge times that. In r²SCAN, doubling the cell's area (at one k-point) lowered the formation energies of charged defects inside the oxide by 0.07 to 0.21 eV in HfO₂ (four cases, averaging 3.5% of their mean size) and by 0.4 to 0.5 eV in SiO₂ (three, 23%). It moved two in amorphous Al₂O₃ by −0.1 and +0.7 eV, the second of which had rebuilt the small cell's glass, and two at an interface by up to 0.06 eV. A harder search, from other random starts, agreed within 0.02 eV in 22 of 23 sampled cases, and lowered one O vacancy in a glass by 1.4 eV (23%). Both used only PET-MAD. Further starts from another learned potential lowered 5 of 50 cases by over 0.1 eV, by a median of 0.4 eV (19%) and up to 4.8, and the method says whether this case had those. No search annealed, so a lower form can still be missed, above all in a glass.", "notes": ["The clean oxide has filled states of its own in its gap, 0.5 eV under the Fermi level in r²SCAN.", "In HSE06, LAK and r²SCAN the program warned that some Bader basins are unstable, as they can be in a metal, so those atoms' charges are less sure."], "conventions": "A formation energy exchanges atoms with O₂ molecules and N₂ molecules. Edges and peaks count from the Fermi level, and the near atoms' places from the defect, with z rising through the oxide from interface 1 to 2. The barrier runs from the Fermi level to the oxide's conduction edge. The bands' shift fades towards a far electrode because the two are shorted. The barrier's shift follows that of the bands back to the nearer interface, and a positive one raises the electrode's effective work function.", "the_site_in_the_clean_stack_in_r²SCAN": [{"atom": "N107", "bonds_angstrom": ["Ta 2.03", "Ta 2.22", "Ta 2.25", "Ta 2.29", "Ta 2.29"], "bader_charge": -1.72}], "formation_energy_eV": {"HSE06": -1.25, "LAK": -1.46, "r²SCAN": -1.4, "PBEsol": -1.25}, "shift_of_that_barrier_eV": {"HSE06": -0.05, "LAK": -0.03, "r²SCAN": -0.04, "PBEsol": -0.03}, "agreement_of_the_functionals": {"formation_energy": "the same sign in all, with a spread of 0.21 eV, or 16% of its mean size", "shift_of_the_barrier": "the same sign in all, with a spread of 0.02 eV"}, "relaxed_structure": {"r²SCAN": {"bonds_angstrom": {"O311": {"Ta118": 2.11, "Ta87": 2.21, "Ta117": 2.31, "Ta110": 2.38, "Ta109": 2.54}}, "largest_move_of_a_host_atom_angstrom": {"within 5 Å": 0.17, "beyond": 0.1}, "near_atoms_angstrom": {"O311": [0.0, 0.0, 0.0], "Ta118": [-2.04, -0.56, -0.01], "Ta87": [-0.07, -0.06, -2.21], "Ta117": [0.37, -2.28, 0.09], "Ta110": [-0.45, 2.33, 0.11], "Ta109": [2.45, 0.09], "O135": [-0.43, 1.78, 2.08], "N80": [-0.26, 2.15, -1.97], "N79": [2.17, 0.46, -1.97], "N108": [-2.58, 1.52, 0.03], "O139": [2.18, 0.07, 2.07], "O131": [-2.19, -0.63, 2.05], "N106": [2.58, -1.67, 0.11], "N83": [0.69, -2.17, -2.1], "O155": [0.37, -2.15, 2.27], "N84": [-2.33, -0.37, -2.1], "N105": [1.77, 2.6, 0.42]}}}, "electrons": {"HSE06": {"oxide_edges_nearest_the_defect_in_the_clean_stack_eV": {"valence": -4.72}, "bader_charges": {"O311": -1.4, "Ta118": 2.22, "Ta87": 1.7, "Ta117": 1.9, "Ta110": 1.99, "Ta109": 2.35}, "their_changes_from_the_clean_stack": {"Ta118": -0.01, "Ta87": -0.02, "Ta117": 0.01, "Ta110": -0.01, "Ta109": -0.04}, "spin_on_the_near_atoms_muB": 0.0, "shift_of_the_oxide's_bands_eV_by_distance_from_that_interface": {"4 Å": -0.04, "7 Å": -0.03, "9 Å": -0.03, "12 Å": -0.02, "15 Å": -0.01}}, "LAK": {"oxide_edges_nearest_the_defect_in_the_clean_stack_eV": {"valence": -4.11, "conduction": 0.7}, "bader_charges": {"O311": -1.41, "Ta118": 2.26, "Ta87": 1.75, "Ta117": 1.95, "Ta110": 2.04, "Ta109": 2.41}, "their_changes_from_the_clean_stack": {"Ta118": -0.03, "Ta87": -0.03, "Ta117": 0.0, "Ta110": -0.02, "Ta109": -0.04}, "spin_on_the_near_atoms_muB": 0.0, "shift_of_the_oxide's_bands_eV_by_distance_from_that_interface": {"4 Å": -0.02, "7 Å": -0.02, "9 Å": -0.01, "12 Å": -0.01, "15 Å": 0.0}}, "r²SCAN": {"oxide_edges_nearest_the_defect_in_the_clean_stack_eV": {"valence": -3.93}, "bader_charges": {"O311": -1.37, "Ta118": 2.17, "Ta87": 1.68, "Ta117": 1.88, "Ta110": 1.97, "Ta109": 2.31}, "their_changes_from_the_clean_stack": {"Ta118": -0.02, "Ta87": -0.02, "Ta117": 0.01, "Ta110": -0.01, "Ta109": -0.04}, "spin_on_the_near_atoms_muB": 0.0, "shift_of_the_oxide's_bands_eV_by_distance_from_that_interface": {"4 Å": -0.03, "7 Å": -0.03, "9 Å": -0.02, "12 Å": -0.01, "15 Å": -0.01}}, "PBEsol": {"oxide_edges_nearest_the_defect_in_the_clean_stack_eV": {"valence": -3.5}, "bader_charges": {"O311": -1.31, "Ta118": 2.05, "Ta87": 1.61, "Ta117": 1.8, "Ta110": 1.87, "Ta109": 2.18}, "their_changes_from_the_clean_stack": {"Ta118": -0.01, "Ta87": -0.01, "Ta117": 0.01, "Ta110": 0.0, "Ta109": -0.03}, "spin_on_the_near_atoms_muB": 0.0, "shift_of_the_oxide's_bands_eV_by_distance_from_that_interface": {"4 Å": -0.02, "7 Å": -0.02, "9 Å": -0.02, "12 Å": -0.01, "15 Å": -0.01}}}, "run_times": ["search of the defect's forms with the learned potential PET-MAD (310 atoms): 248 s on 16 vCPUs (AMD EPYC).", "relaxation with r²SCAN (310 atoms): 14 s on one H200.", "single point with r²SCAN, 4 runs (310 atoms): 575 to 2,534 s each on 32 vCPUs (AMD EPYC, Intel Xeon).", "relaxation with r²SCAN, 2 runs (310 atoms): 492 to 493 s each on 32 vCPUs (AMD EPYC).", "relaxations with a learned potential, and not DFT (310 atoms): 18 s on one shared H100.", "single point with HSE06, 2 runs (310 atoms): 318 to 406 s each on one H200.", "single point with LAK, 2 runs (310 atoms): 2,741 to 3,733 s each on 32 vCPUs (AMD EPYC, Intel Xeon).", "single point with PBEsol, 2 runs (310 atoms): 1,035 to 2,580 s each on 32 vCPUs (AMD EPYC, Intel Xeon)."]}